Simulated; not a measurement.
{"formula": "LiTi2O4", "space_group": "P2/m", "property": "electric field gradients and quadrupole couplings", "method": {"name": "r²SCAN+U (U = 1.4 eV on Ti)", "program": "dft", "known_error": "In our tests on 74 crystals, none a known magnet or with a U, 83 quadrupole couplings lay typically 10% from the measured ones, but small ones can be far off, and in four salts with nearly degenerate d orbitals Fe's Mössbauer splittings were mostly 1.6 to 3 times too large."}, "notes": ["The gradients are for atoms at rest. Vzz is the tensor's principal value of largest size. A coupling is the size of eQVzz/h, for the isotope's tabulated quadrupole moment Q (Stone, IAEA, INDC(NDS)-0833, 2021). A site's number counts its element's sites in the structure's order.", "The gradients are those of the magnetic state, whose order, uneven filling of the orbitals or slight distortion can give a site a gradient or an asymmetry that the structure's symmetry forbids. Where it makes a site's atoms differ, the largest is given. An NQR line leaves out the hyperfine field of that order, which would split it.", "The remaining notes are on the crystal's structure and ground state.", "The crystal's structure is within 0.1 Å of space group C2/m.", "r²SCAN+U can choose the wrong magnetic order, or give one to a crystal that really has none.", "A U can give moments to a compound with one d electron that really has none, as it does the metal SrVO₃, and VO₂, whose ions really pair.", "With a U, an order of the d orbitals can distort a crystal far more than it really does."], "caution": "Some of these results are doubtful; see the notes after them.", "structure": {"cell": {"a": 5.99, "b": 5.915, "c": 8.477, "beta": 90.53}, "sites": [["Li", "2m", 0.2448, 0, 0.3725], ["Li", "2n", 0.2529, 0.5, 0.1234], ["Ti", "1a", 0, 0, 0], ["Ti", "1d", 0.5, 0, 0], ["Ti", "1f", 0, 0.5, 0.5], ["Ti", "1h", 0.5, 0.5, 0.5], ["Ti", "4o", 0.2533, 0.2521, 0.7505], ["O", "2m", 0.0269, 0, 0.7656], ["O", "2m", 0.4809, 0, 0.767], ["O", "2n", 0.0235, 0.5, 0.7335], ["O", "2n", 0.4762, 0.5, 0.7391], ["O", "4o", 0.2452, 0.2748, 0.5146], ["O", "4o", 0.2582, 0.2298, 0.9821]], "relaxed_in": "r²SCAN+U (U = 1.4 eV on Ti)", "starting_structure": "a measured one from the Crystallography Open Database"}, "values": {"sites": {"Li1": {"Vzz_1e21_V_per_m2": -0.02}, "Li2": {"Vzz_1e21_V_per_m2": -0.03}, "Ti1": {"Vzz_1e21_V_per_m2": 3.32, "asymmetry": 0.76, "Vzz_axis": "at 21° to its shortest bond (to O)", "isotope": "49Ti", "quadrupole_coupling_size_MHz": 19.8, "highest_NQR_line_MHz": 3.99}, "Ti2": {"Vzz_1e21_V_per_m2": -0.83, "asymmetry": 0.46, "Vzz_axis": "at 54° to its shortest bond (to O)", "isotope": "49Ti", "quadrupole_coupling_size_MHz": 4.97, "highest_NQR_line_MHz": 1.04}, "Ti3": {"Vzz_1e21_V_per_m2": 1.02, "asymmetry": 0.64, "Vzz_axis": "along b", "isotope": "49Ti", "quadrupole_coupling_size_MHz": 6.12, "highest_NQR_line_MHz": 1.25}, "Ti4": {"Vzz_1e21_V_per_m2": 5.05, "asymmetry": 0.25, "Vzz_axis": "along a", "isotope": "49Ti", "quadrupole_coupling_size_MHz": 30.1, "highest_NQR_line_MHz": 6.42}, "Ti5": {"Vzz_1e21_V_per_m2": -1.45, "asymmetry": 0.43, "Vzz_axis": "at 74° to its shortest bond (to O)", "isotope": "49Ti", "quadrupole_coupling_size_MHz": 8.65, "highest_NQR_line_MHz": 1.82}, "O1": {"Vzz_1e21_V_per_m2": -0.61, "asymmetry": 0.94, "isotope": "17O", "quadrupole_coupling_size_MHz": 0.379, "highest_NQR_line_MHz": 0.101}, "O2": {"Vzz_1e21_V_per_m2": 0.17, "asymmetry": 0.44, "isotope": "17O", "quadrupole_coupling_size_MHz": 0.104, "highest_NQR_line_MHz": 0.03}, "O3": {"Vzz_1e21_V_per_m2": -0.08, "asymmetry": 0.49, "isotope": "17O", "quadrupole_coupling_size_MHz": 0.052, "highest_NQR_line_MHz": 0.015}, "O4": {"Vzz_1e21_V_per_m2": 0.42, "asymmetry": 0.37, "isotope": "17O", "quadrupole_coupling_size_MHz": 0.262, "highest_NQR_line_MHz": 0.077}, "O5": {"Vzz_1e21_V_per_m2": -0.42, "asymmetry": 0.88, "isotope": "17O", "quadrupole_coupling_size_MHz": 0.257, "highest_NQR_line_MHz": 0.069}, "O6": {"Vzz_1e21_V_per_m2": 0.37, "asymmetry": 0.92, "isotope": "17O", "quadrupole_coupling_size_MHz": 0.23, "highest_NQR_line_MHz": 0.062}}}, "ground_state": {"method": "r²SCAN+U", "program": "dft", "energy_above_hull_meV_per_atom": 2, "magnetic_order": "ferrimagnetic", "kind_of_order_is_decided_in_this_method": false}, "notes_on_the_results": {"notes": ["At Li1, Li2, O1, O2, O3, O4, O5 and O6, a coarser mesh of k-points may change the gradient by up to a quarter, or by 0.04 × 10²¹ V/m² where it is small.", "At Li1 the asymmetry comes out as 0.48, and 7Li's coupling and highest NQR line as 0.023 and 0.012 MHz. Only Vzz is given as a value, and it shows only that the gradient is near zero, since in a metal so small a one may be mostly the k-mesh's noise.", "At Li2 the asymmetry comes out as 0.47, and 7Li's coupling and highest NQR line as 0.025 and 0.013 MHz. Only Vzz is given as a value, and it shows only that the gradient is near zero, since in a metal so small a one may be mostly the k-mesh's noise.", "Where the asymmetry is near 1, Vzz's sign and axis say little.", "The remaining notes are on the crystal's structure and ground state.", "The crystal's relaxation began in space group Fd-3m with 14 atoms in the primitive cell, and didn't keep that symmetry.", "One compound that might be among its lowest competing phases, Li₅Ti₁₂O₂₄ (from the Materials Project, space group P3m1, with 123 atoms in its primitive cell), went uncalculated, so the energy above the hull may be too low.", "The magnetic order is undecided, since the runs disagree on how the lowest states rank.", "Against the structure on which the magnetic orders were first compared, the lowest one's relaxation strains the crystal by up to 2.0% and shifts atoms by up to 0.08 Å.", "The electrons with a U may settle in several states, and this is the lowest that a search found in this cell.", "The crystal comes out as a metal with its U, which suits insulators: a U favours moments, and an order of charges or orbitals that would open a gap can be missed."]}, "run_times": {"this_property": ["r²SCAN+U single point with electric field gradients, 2 runs (28 atoms, spin-polarised): 66 s (200 k-points) and 97 s (350 k-points) on 16 vCPUs (AMD EPYC)."]}}